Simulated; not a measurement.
{"formula": "Na2PtO2", "space_group": "Immm", "property": "quasiparticle band gap", "method": {"name": "G₀W₀ from r²SCAN, without phonons or spin–orbit coupling, but for the values that name the coupling", "program": "dft", "known_error": "In our tests on nine compounds of Fe, Co, Ni, Ru or Pt without moments, whose gaps are under 3 eV, G₀W₀ from r²SCAN missed the measured gap by 0.25 eV on average, and was usually too wide."}, "notes": ["The quasiparticles' weights and the gaps between the same states are interpolated between the mesh's points, where other states can leak into them, and so are only rough.", "For the gap with spin–orbit coupling, each band edge is moved as the coupling moves it in r²SCAN.", "Excitons absorb light below this gap: by some tens of meV in a covalent semiconductor, by up to several tenths of an eV in an oxide, and by 1 to 4 eV where molecular ions or separate groups, such as NO₂⁻ or VO₄³⁻, hold them.", "The DFT code gives the quasiparticle levels, and our own scripts extrapolate them in plane waves and k-points and interpolate them onto a denser mesh of k-points.", "Coordinates of k are in the reciprocal axes of the conventional cell."], "caution": "Some of these results are doubtful; see the notes after them.", "structure": {"cell": {"a": 3.138, "b": 4.571, "c": 9.428}, "sites": [["Na", "4i", 0, 0, 0.3237], ["Pt", "2a", 0, 0, 0], ["O", "4j", 0.5, 0, 0.1401]], "relaxed_in": "r²SCAN", "starting_structure": "a measured one from the Crystallography Open Database"}, "values": {"band_gap_eV": 3.68, "gap_type": "indirect", "valence_top_at": "zone-boundary point k = (0.5, 0, 0.5)", "conduction_bottom_at": "near k = (0.02, 0.47, 0.04)", "least_direct_gap_eV": 3.9, "least_direct_gap_at": "near k = (0, 0.5, 0)", "numerical_error_eV": 0.1, "quasiparticle_weight_at_valence_top": 0.75, "quasiparticle_weight_at_conduction_bottom": 0.81, "gap_between_the_same_states_in_r²SCAN_eV": 2.17, "gap_between_the_same_states_with_bare_exchange_eV": 10.1, "band_gap_with_spin_orbit_eV": 3.6, "least_direct_gap_with_spin_orbit_eV": 3.79}, "ground_state": {"method": "r²SCAN", "program": "dft", "energy_above_hull_meV_per_atom": 0, "band_gap_eV": 1.98, "band_gap_with_spin_orbit_eV": 1.99, "magnetic_order": "none"}, "notes_on_the_results": {"notes": ["In r²SCAN the valence-band top is at the zone-boundary point k = (0, 0, 1), where G₀W₀'s band is too near its own top to tell which is higher.", "In r²SCAN the conduction-band bottom is at a point near k = (0.29, 0, 1), where G₀W₀'s band is too near its own bottom to tell which is lower.", "In r²SCAN, G₀W₀'s two edge states come out about 0.2 eV farther apart than r²SCAN's own band edges, either because they are other states or because their levels are interpolated.", "On 288 k-points, with the screening and the empty bands cut off at 100 eV, G₀W₀'s gap is an unconverged 3.11 eV. Extrapolating the mesh, from 135 and 288 points, changes that by −0.01 eV. Extrapolating the basis, by runs with harder PAW files and cutoffs of up to 400 eV on a coarser mesh, and by a remainder that is fitted to higher cutoffs in small cells, changes it by +0.58 eV. An edge lies between the mesh's points, where the correction is interpolated. The numerical error is about ±0.10 eV, mostly from the basis.", "Spin–orbit coupling changes r²SCAN's gap by under 0.02 eV."]}, "run_times": {"this_property": ["G₀W₀@r²SCAN quasiparticle energies with their ground state, 6 runs (5 atoms): from 6 s (12 k-points, 178 bands, 100 eV screening cutoff) to 38 s (12 k-points, 1,252 bands, 400 eV screening cutoff) on 4 vCPUs (Intel Xeon), summing to 1.9 min.", "G₀W₀@r²SCAN quasiparticle energies with their ground state (5 atoms, 288 k-points, 178 bands, 100 eV screening cutoff): 11 s on 16 vCPUs (AMD EPYC).", "r²SCAN single point with band energies, 3 runs (5 atoms, 128 k-points): from 5 s (bands at 43 k-points) to 6 s (bands at 37 k-points) on 4 vCPUs (Intel Xeon), summing to 16 s.", "r²SCAN+SOC single point with band energies (5 atoms, 128 k-points, with a search for the band edges over many further k-points): 10 s on 16 vCPUs (Intel Xeon).", "Together these used 14 vCPU-minutes."]}}